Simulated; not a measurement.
{"material": "amorphous SiO₂/largely crystalline HfO₂ with an oxide layer of 75% Pb and 25% Ta", "family": "dipole layers between amorphous silica and largely crystalline hafnia", "design": {"dopant": "Pb", "codopant": "Ta", "share": 25}, "added_cations_1e14_per_cm2": {"Pb": 5.44, "Ta": 1.81}, "method": "Learned potentials made this structure. NEP89 quenched the two films, and PET-MAD relaxed them, and then, with every mass set to 25 u, melted the middle of the stack at 5000 K, held it at 3200 K for 4.5 ps, cooled it to 1400 K in 9 ps and then to 100 K, and relaxed it. r²SCAN at 500 eV (PAW, Γ point, dipole correction) then relaxed it for up to 12 steps, towards 0.12 eV/Å. Atoms tagged 0 stayed where the potentials put them, and those tagged 2 moved as one body. The undoped stacks' and crystalline oxides' values were calculated beforehand in the DFT code, with the same PAW files. A threshold shift is the vacuum step of a blank, which is the same stack with a layer of HfO₂, less this stack's.", "check_against_measurements": "This method missed its check: for six elements, differences between mean shifts were 0.32 V off, where 0.25 was allowed and predicting no change gives 0.44. That supports a large change's direction, and not its size. The other quantities are unchecked. No measured shift was compared for Pb.", "limits": "There is no silicon channel, gate metal or fixed charge, and the layer was put at the interface by hand. The potentials have no explicit long-range electrostatics. PET-MAD's energies favour large dipoles more than r²SCAN's do, so it probably exaggerates differences between layers. The slab's free faces can set its gap. The melt's height is fixed by an assumed volume for each oxide, which the added thickness mostly repeats.", "note": "This is one small glass. Its step scatters from glass to glass by 0.6 to 1.2 V, depending on the layer, so only the mean of many is a prediction. A state's shares are as the DFT code divides it among the atoms, and another division would give other shares.", "zero_of_the_shifts": "The blank only adds HfO₂ to HfO₂, which should shift nothing, yet its vacuum step lies 0.26 ± 0.05 V from that of the stack with no layer, for an unknown cause. So the zero of these shifts is unsure by about that much, and those from the blank were mostly more negative than the measured ones.", "threshold_shift_of_all_cells_V": {"mean": -0.718, "standard_error": 0.073, "cells": 128, "mean_from_the_stack_with_no_layer": -0.453}, "r2SCAN": {"vacuum_step_hafnia_less_silica_eV": -0.264, "slab_gap_eV": 3.621, "highest_filled_state_shares": {"O": 0.95, "Si": 0.0, "Hf": 0.05, "Pb": 0.0, "Ta": 0.0}, "lowest_empty_state_shares": {"O": 0.39, "Si": 0.01, "Hf": 0.03, "Pb": 0.54, "Ta": 0.03}, "threshold_shift_V": -1.125, "largest_force_left_eV_per_angstrom": 0.11, "dopants": {"Pb": {"effective_coordination_number": 3.2, "oxygen_bond_angstrom": 2.327, "share_of_its_oxygens_on_Si": 0.18, "share_of_its_oxygens_on_Hf": 0.53}, "Ta": {"effective_coordination_number": 4.77, "oxygen_bond_angstrom": 1.936, "share_of_its_oxygens_on_Si": 0.0, "share_of_its_oxygens_on_Hf": 0.55}}, "Si_O_Si_bridges": 47, "oxygens_on_one_Si": 2, "O_O_bonds": 0}, "structure_from_the_learned_potentials": {"cell_angstrom": [10.5, 10.5, 30.0], "elements": "O O O Si O O Si Si O O O O O O Si O O Si Si O O O Si O O Si Si Si Si O O O Si Si O O O O O O O O O Si O Si O O O O O O Si Si Si O Si O Si O Si O O Si O Si Si O O O O O O O Hf O O O Hf O O O Hf O O O O Hf Hf Hf O Hf Hf Hf O Hf Hf O Hf O Hf Hf O O O Hf Hf O O O O O Hf O O O Hf O O O Hf Hf O Hf O Hf Hf O O O O O O O O O Hf O O O O O O O O O O Pb O O Pb Pb Pb Pb O Pb O Ta O O Ta O O", "tags": "0010101110110011100001100000111101010111100011001100110001111111000011002121222112111212221121211121112122122111121222122221211111122211222212121111111111111111111", "positions_angstrom": [[1.993, 1.491, 8.992], [4.124, 2.274, 7.596], [4.359, 8.074, 12.68], [9.264, 4.665, 6.071], [8.608, 8.81, 10.073], [5.684, 2.677, 5.564], [4.759, 10.061, 9.627], [3.805, 4.093, 11.257], [8.229, 0.793, 10.505], [8.797, 4.752, 7.626], [7.363, 8.354, 12.356], [0.954, 5.744, 9.813], [2.145, 7.383, 8.056], [10.11, 0.345, 8.748], [6.508, 5.379, 10.657], [9.961, 8.837, 12.535], [3.534, 3.629, 9.753], [0.971, 0.713, 7.985], [4.201, 2.12, 5.99], [4.209, 0.537, 5.628], [8.827, 8.846, 6.081], [4.086, 2.784, 12.166], [8.709, 10.275, 9.336], [0.707, 1.694, 6.702], [6.186, 9.282, 6.06], [2.077, 8.446, 6.823], [9.853, 7.606, 6.391], [4.667, 9.713, 6.448], [4.809, 1.394, 11.767], [4.051, 0.217, 12.553], [7.75, 4.954, 11.624], [6.598, 4.58, 9.252], [0.854, 7.152, 9.02], [8.937, 3.854, 11.394], [7.365, 2.613, 7.695], [5.09, 5.073, 11.353], [4.688, 10.034, 8.037], [3.576, 9.262, 10.388], [8.451, 8.494, 14.744], [0.778, 8.28, 10.205], [6.873, 8.365, 20.544], [10.065, 7.369, 8.017], [2.804, 2.816, 5.417], [7.881, 3.848, 8.612], [4.741, 1.106, 10.166], [7.905, 1.225, 12.033], [1.689, 9.894, 7.428], [1.978, 3.761, 7.694], [10.39, 4.389, 11.774], [6.668, 6.925, 10.279], [3.549, 8.567, 6.148], [7.71, 10.076, 8.084], [3.524, 9.252, 12.038], [1.069, 5.405, 11.408], [2.926, 2.761, 8.563], [8.186, 3.61, 5.398], [1.425, 3.113, 6.308], [6.118, 9.448, 10.247], [8.553, 9.057, 13.267], [8.337, 0.166, 13.16], [7.188, 8.363, 10.725], [8.694, 2.59, 12.355], [6.34, 1.54, 12.22], [0.771, 8.271, 11.831], [9.304, 6.249, 5.654], [7.235, 2.443, 6.073], [7.643, 9.903, 6.474], [7.726, 0.898, 5.782], [8.855, 3.414, 9.833], [2.496, 4.806, 11.825], [0.268, 4.088, 5.738], [0.856, 7.983, 5.839], [8.29, 4.836, 24.549], [6.673, 6.428, 18.891], [1.745, 3.084, 24.173], [8.254, 0.444, 16.244], [8.287, 1.337, 24.545], [0.274, 10.085, 22.788], [9.66, 8.334, 23.075], [4.15, 1.345, 20.892], [1.659, 1.349, 20.673], [0.272, 3.086, 22.786], [5.472, 8.284, 19.094], [9.376, 1.367, 20.932], [9.37, 6.555, 18.978], [2.997, 10.092, 22.59], [4.168, 6.574, 18.887], [1.746, 10.085, 24.176], [1.746, 6.583, 24.169], [6.997, 6.584, 24.177], [2.546, 1.513, 16.096], [2.768, 3.071, 20.442], [4.412, 8.336, 23.072], [2.805, 10.052, 20.426], [3.04, 8.337, 24.542], [7.99, 10.129, 20.468], [0.164, 4.842, 19.21], [5.517, 1.309, 17.076], [6.993, 3.084, 24.174], [0.03, 1.483, 17.241], [8.008, 6.571, 20.491], [0.159, 8.391, 19.225], [0.597, 1.336, 24.602], [9.379, 3.128, 18.981], [3.04, 4.834, 24.54], [9.66, 1.335, 23.074], [8.004, 3.108, 20.484], [5.849, 8.338, 24.602], [5.522, 3.084, 22.784], [4.173, 8.279, 20.888], [1.644, 8.321, 20.694], [1.651, 4.82, 20.606], [5.409, 1.409, 19.219], [2.999, 6.586, 22.586], [0.306, 4.842, 17.146], [5.524, 6.586, 22.787], [4.407, 1.334, 23.074], [0.599, 4.837, 24.599], [6.846, 4.834, 20.846], [8.248, 10.085, 22.591], [6.995, 10.085, 24.174], [9.658, 4.835, 23.074], [8.29, 8.335, 24.547], [5.45, 4.829, 19.382], [0.599, 8.332, 24.6], [2.799, 6.624, 20.443], [0.166, 1.266, 19.279], [6.638, 3.185, 18.907], [10.271, 8.281, 17.136], [4.231, 10.025, 18.985], [9.384, 8.308, 20.915], [8.247, 6.585, 22.591], [0.274, 6.584, 22.78], [5.848, 4.835, 24.599], [4.159, 3.143, 18.985], [4.15, 4.868, 20.942], [4.411, 4.834, 23.07], [5.846, 1.334, 24.6], [2.993, 3.08, 22.587], [3.039, 1.336, 24.55], [6.855, 1.366, 20.69], [8.244, 3.088, 22.59], [1.434, 6.633, 18.83], [5.526, 10.086, 22.781], [1.954, 9.178, 12.422], [1.435, 3.042, 18.737], [5.749, 9.986, 14.968], [5.695, 7.843, 14.359], [1.383, 10.065, 18.902], [9.392, 10.101, 19.063], [8.798, 2.788, 16.455], [4.358, 2.411, 15.397], [1.967, 6.269, 16.619], [10.426, 10.118, 15.809], [0.238, 3.038, 15.215], [8.564, 6.924, 16.728], [9.383, 4.851, 20.916], [1.436, 2.944, 16.606], [0.908, 6.731, 12.307], [2.902, 4.184, 16.299], [6.563, 10.266, 16.617], [6.275, 8.408, 17.124], [6.718, 10.26, 18.764]]}, "structure_after_r2SCAN": {"cell_angstrom": [10.5, 10.5, 30.0], "elements": "O O O Si O O Si Si O O O O O O Si O O Si Si O O O Si O O Si Si Si Si O O O Si Si O O O O O O O O O Si O Si O O O O O O Si Si Si O Si O Si O Si O O Si O Si Si O O O O O O O Hf O O O Hf O O O Hf O O O O Hf Hf Hf O Hf Hf Hf O Hf Hf O Hf O Hf Hf O O O Hf Hf O O O O O Hf O O O Hf O O O Hf Hf O Hf O Hf Hf O O O O O O O O O Hf O O O O O O O O O O Pb O O Pb Pb Pb Pb O Pb O Ta O O Ta O O", "tags": "0010101110110011100001100000111101010111100011001100110001111111000011002121222112111212221121211121112122122111121222122221211111122211222212121111111111111111111", "positions_angstrom": [[1.993, 1.491, 8.992], [4.124, 2.274, 7.596], [4.331, 8.083, 12.723], [9.264, 4.665, 6.071], [8.599, 8.797, 10.052], [5.684, 2.677, 5.564], [4.751, 10.067, 9.632], [3.78, 4.1, 11.256], [8.234, 0.784, 10.509], [8.797, 4.752, 7.626], [7.355, 8.358, 12.341], [0.941, 5.745, 9.814], [2.145, 7.383, 8.056], [10.11, 0.345, 8.748], [6.476, 5.389, 10.635], [9.936, 8.848, 12.484], [3.516, 3.634, 9.752], [0.971, 0.713, 7.985], [4.201, 2.12, 5.99], [4.209, 0.537, 5.628], [8.827, 8.846, 6.081], [4.094, 2.8, 12.16], [8.709, 10.27, 9.338], [0.707, 1.694, 6.702], [6.186, 9.282, 6.06], [2.077, 8.446, 6.823], [9.853, 7.606, 6.391], [4.667, 9.713, 6.448], [4.803, 1.402, 11.765], [4.047, 0.23, 12.556], [7.69, 4.935, 11.624], [6.593, 4.588, 9.232], [0.854, 7.152, 9.02], [8.901, 3.86, 11.404], [7.365, 2.613, 7.695], [5.044, 5.107, 11.31], [4.688, 10.034, 8.037], [3.58, 9.262, 10.4], [8.462, 8.452, 14.718], [0.779, 8.292, 10.186], [7.044, 8.348, 20.515], [10.065, 7.369, 8.017], [2.804, 2.816, 5.417], [7.881, 3.848, 8.612], [4.721, 1.112, 10.163], [7.902, 1.219, 12.035], [1.689, 9.894, 7.428], [1.978, 3.761, 7.694], [10.334, 4.443, 11.791], [6.657, 6.932, 10.262], [3.549, 8.567, 6.148], [7.71, 10.076, 8.084], [3.519, 9.26, 12.056], [1.044, 5.418, 11.414], [2.926, 2.761, 8.563], [8.186, 3.61, 5.398], [1.425, 3.113, 6.308], [6.115, 9.461, 10.247], [8.549, 9.052, 13.259], [8.324, 0.159, 13.159], [7.179, 8.368, 10.718], [8.687, 2.588, 12.355], [6.337, 1.545, 12.201], [0.765, 8.298, 11.814], [9.304, 6.249, 5.654], [7.235, 2.443, 6.073], [7.643, 9.903, 6.474], [7.726, 0.898, 5.782], [8.843, 3.422, 9.84], [2.456, 4.782, 11.832], [0.268, 4.088, 5.738], [0.856, 7.983, 5.839], [8.458, 4.821, 24.528], [6.853, 6.406, 18.865], [1.913, 3.068, 24.152], [8.35, 0.406, 16.212], [8.455, 1.322, 24.524], [0.442, 10.069, 22.767], [9.828, 8.318, 23.053], [4.318, 1.328, 20.86], [1.826, 1.339, 20.65], [0.44, 3.07, 22.765], [5.628, 8.251, 19.092], [9.545, 1.354, 20.902], [9.536, 6.537, 18.959], [3.165, 10.076, 22.569], [4.336, 6.547, 18.871], [1.914, 10.069, 24.154], [1.914, 6.568, 24.148], [7.165, 6.569, 24.156], [2.608, 1.532, 16.009], [2.937, 3.053, 20.415], [4.58, 8.321, 23.05], [2.971, 10.037, 20.402], [3.208, 8.321, 24.52], [8.154, 10.111, 20.445], [0.33, 4.822, 19.192], [5.629, 1.293, 17.053], [7.161, 3.068, 24.153], [0.14, 1.452, 17.222], [8.179, 6.552, 20.476], [0.324, 8.372, 19.21], [0.765, 1.32, 24.58], [9.537, 3.112, 18.949], [3.208, 4.818, 24.518], [9.828, 1.319, 23.053], [8.172, 3.086, 20.466], [6.017, 8.323, 24.58], [5.69, 3.068, 22.762], [4.342, 8.258, 20.863], [1.813, 8.301, 20.668], [1.817, 4.794, 20.581], [5.577, 1.394, 19.204], [3.167, 6.571, 22.564], [0.447, 4.841, 17.12], [5.692, 6.571, 22.766], [4.575, 1.318, 23.053], [0.767, 4.822, 24.578], [7.013, 4.813, 20.83], [8.416, 10.069, 22.569], [7.163, 10.069, 24.152], [9.826, 4.82, 23.053], [8.458, 8.319, 24.526], [5.626, 4.807, 19.371], [0.767, 8.316, 24.579], [2.967, 6.6, 20.426], [0.334, 1.239, 19.259], [6.814, 3.163, 18.882], [10.416, 8.251, 17.111], [4.396, 10.0, 18.961], [9.554, 8.286, 20.89], [8.415, 6.569, 22.57], [0.442, 6.568, 22.758], [6.016, 4.819, 24.577], [4.323, 3.132, 18.954], [4.317, 4.848, 20.919], [4.579, 4.819, 23.048], [6.014, 1.318, 24.579], [3.161, 3.065, 22.565], [3.207, 1.321, 24.528], [7.02, 1.346, 20.67], [8.412, 3.073, 22.568], [1.601, 6.608, 18.815], [5.694, 10.07, 22.76], [1.939, 9.21, 12.408], [1.591, 3.02, 18.692], [5.803, 9.943, 14.966], [5.727, 7.82, 14.381], [1.55, 10.048, 18.88], [9.554, 10.076, 19.037], [8.84, 2.747, 16.512], [4.444, 2.432, 15.389], [2.102, 6.294, 16.594], [10.534, 10.108, 15.799], [0.246, 3.018, 15.209], [8.693, 6.88, 16.736], [9.554, 4.832, 20.889], [1.494, 2.955, 16.554], [0.916, 6.759, 12.288], [2.972, 4.182, 16.21], [6.658, 10.243, 16.6], [6.395, 8.383, 17.105], [6.883, 10.252, 18.725]]}, "run_times": ["melt and quench of 2 cells with the learned potential PET-MAD, 64 runs (163 atoms): 2,686 to 6,185 s each on 4 vCPUs (AMD EPYC).", "r²SCAN relaxation, 128 runs (163 atoms): 104 to 767 s each on 16 vCPUs (AMD EPYC, Intel Xeon).", "HSE06 single point, 4 runs (163 atoms): 394 to 766 s each on 16 vCPUs (AMD EPYC, Intel Xeon)."]}